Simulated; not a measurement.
{"formula": "AgNbS2", "space_group": "P6_3/mmc", "property": "electron–phonon coupling and superconductivity", "method": {"name": "An attempt at harmonic phonons and their coupling to the electrons by linear response in r²SCAN, without spin–orbit coupling, and then at the isotropic Eliashberg equations, with an assumed μ* of 0.13, the conventional value (arXiv:cond-mat/9604124), which we take at the phonons' root mean square energy", "program": "dft"}, "notes": ["The DFT code relaxed the crystal again in r²SCAN, where its volume is the same. Linear response gave its harmonic phonons and their coupling to the electrons, on a mesh that stands for a supercell 13 Å wide. The electrons' smearing of 0.4 eV, with which the phonons were calculated, can hide a weak charge-density wave. For the sums over the Fermi surface, the phonons and their coupling were interpolated onto a much denser mesh.", "The remaining notes are on the crystal's structure and ground state.", "r²SCAN puts Cu's and Ag's filled d levels too high, so such a compound's gap is typically 0.6 to 1.1 eV too narrow, and can close."], "caution": "Some of these results are doubtful; see the notes after them.", "structure": {"cell": {"a": 3.348, "c": 15.749}, "sites": [["Ag", "2a", 0, 0, 0], ["Nb", "2c", "1/3", "2/3", 0.25], ["S", "4e", 0, 0, 0.1518]], "relaxed_in": "r²SCAN", "starting_structure": "a calculated one, made by putting other elements into a structure from the Materials Project or the Crystallography Open Database and relaxing it with the learned potential PET-OMat"}, "values": {"electron_phonon_coupling_lambda": null, "superconducting_temperature_K": null}, "ground_state": {"method": "r²SCAN", "program": "dft", "energy_above_hull_meV_per_atom": 0, "magnetic_order": "none"}, "notes_on_the_results": {"notes": ["No value is given. It is a semimetal or a poor metal, with a plasma energy of 0.8 eV in r²SCAN, whose few carriers depend too much on the functional and the mesh.", "The run's numbers follow all the same. They may be far off.", "Coupling: λ = 0.17, with 0.10 states per eV per atom at r²SCAN's Fermi level. The phonons that couple have a logarithmic mean of 9.1 meV and a root mean square of 18.2 meV, so λ⟨ω²⟩ = 58 meV². That product goes inversely as the mass of the atoms that move, so it weighs light atoms most, and compares the strength of scattering only between crystals of like masses. The highest phonon is 57.5 meV.", "Phonons under 5.6 meV give half of λ. By wavevector, the 4% of the zone that couples most strongly gives half. The three lowest of the 24 branches give 50%. By the atoms that move, Ag gives 0.10, Nb gives 0.05 and S gives 0.03.", "Transition: the isotropic Eliashberg equations give none down to 0.1 K with an assumed repulsion of μ* = 0.13, or even 0.10.", "The coupling makes the electrons 1 + λ = 1.17 times as heavy, and with that their heat capacity over the temperature is γ = 1.15 mJ/(mol K²) per formula unit. The bands alone give a plasma energy of E = 0.8 eV and a Fermi speed of v = 0.21 × 10⁶ m/s, in the mean over directions. With no isotropic transition, no gap, penetration depth or coherence length is given.", "With an eighth of the points on the mesh for the Fermi surface, λ comes out 5% lower. The density of states on the mesh for the Fermi surface is 10% above the converged one, so λ is probably about as much too high. The figure that is given for the states at the Fermi level is the converged one, and not the mesh's. The phonons' own mesh wasn't refined. At q = (0, 0, 0.5) and q = (0.5, 0, 0.5) in the reciprocal axes of the cell that is given, where a distortion would double the primitive cell, the phonons are merely interpolated, so an instability there could be missed."], "on_the_method": {"known_error": "In our tests on 39 superconductors it gave 0.3 to 5.5 times the measured transition temperature, and typically 1.3 times, on 20 its λ was typically 1.5 times the value inferred from experiment, and a few metals that hardly superconduct, or don't, got transitions of up to 12 K. Those runs had passed the checks that this one failed."}}, "run_times": {"this_property": ["r²SCAN single point, 2 runs (8 atoms): 7 s (98 k-points) and 12 s (900 k-points) on 4 vCPUs (Intel Xeon).", "r²SCAN relaxation, 2 runs (8 atoms): 10 s (162 k-points, 4 steps) and 11 s (363 k-points, 3 steps) on 4 vCPUs (Intel Xeon).", "r²SCAN DFPT electron–phonon coupling with its ground state, Boltzmann resistivity and Eliashberg equations (8 atoms, 128 k-points, 16-point q-mesh, 3,456-point fine k- and q-mesh): 30 min on 32 vCPUs (Intel Xeon).", "Together these used 16 vCPU-hours."]}}